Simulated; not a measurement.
{"property": "capture of carriers at a defect's level", "host": "Hf₀.₅Zr₀.₅O₂ in hafnia's polar orthorhombic form, with Hf and Zr in alternate (001) planes", "formula": "HfZrO4", "space_group": "Pc", "defect": "Mg on a site of Hf next to Ta on a site of Hf", "symbol": "Mg_Hf–Ta_Hf", "level": "(-2/-3)", "series": ["Capture at the levels of Mg_Hf–Ta_Hf in Hf₀.₅Zr₀.₅O₂ in hafnia's polar orthorhombic form, with Hf and Zr in alternate (001) planes", "Capture at the (-2/-3) level of Mg_Hf in Hf₀.₅Zr₀.₅O₂ in hafnia's polar orthorhombic form, with Hf and Zr in alternate (001) planes, alone and with a neighbouring defect", "Capture at the (-2/-3) level of Ta_Hf in Hf₀.₅Zr₀.₅O₂ in hafnia's polar orthorhombic form, with Hf and Zr in alternate (001) planes, alone and with a neighbouring defect"], "method": "Every value is calculated by DFT, and not measured, in our plane-wave PAW DFT code. Each is under its method's name: the screened hybrid HSE06; DD-r²SCAN, which is r²SCAN with a share of 1/ε∞ = 0.205 of unscreened exact exchange; the middle-range hybrid HISS; or plain r²SCAN, whose gap is too narrow. The cell has 144 sites, on r²SCAN's lattice, with one mean-value k-point and smooth cutoffs centred on 510 eV (HSE06 and HISS) and 540 eV (DD-r²SCAN and r²SCAN). Each charge's start came from a search of many sites, shapes and spins in r²SCAN and HSE06, on an earlier build, or from further HSE06 relaxations that bettered it. HSE06 relaxed those starts. To find two states that a downhill path joins, one charge's structure is then given the other charge and relaxed. Each method relaxed both states at those spins, and followed each along the line through the minima, with closed shells kept unpolarised. Lower electronic states were searched for at both minima's structures, and not at the other points. The points take a looser SCF tolerance than the default, which moved a test's energy by under 0.2 meV. Where the carrier leaves its orbital on the defect, the difference of the two curves is extended as a straight line. Levels have Kumagai and Oba's correction (Phys. Rev. B 89, 195205), and count from that method's own band edges. The ions beyond the cell are added, as a second vibration that a point charge displaces, to the relaxation energies, Huang–Rhys factors, light, barriers and cross-sections. Cross-sections follow Alkauskas, Yan and Van de Walle (Phys. Rev. B 90, 075202), on each method's anharmonic curves. All take HSE06's electron–phonon coupling with the bands within 26 meV of the edge, uncorrected for the cell's charge, and a point charge's Sommerfeld factor at HSE06's harmonic mean mass. That analysis is by our own code. There is no spin–orbit coupling, dispersion term, vibrational entropy or narrowing of the gap by vibrations.", "lab_check": {"result": "This kind missed most of the marks that were set before it was compared with measurements. Only its levels passed. The figures are HSE06's, mostly for Si, Ge and GaN, and no gate oxide or silicon nitride was checked.", "levels": "Passed in HSE06 and DD-r²SCAN, and missed in the other two. 55 of 57 were found, and missed by 0.13 eV on average (10% of the gap), and by up to 0.67. DD-r²SCAN's missed by 0.13, HISS's by 0.18 and r²SCAN's by 0.28. Differences within a host missed by 0.14 eV, which is 90% of their mean size, though those over 0.2 eV had the right sign in 93% of pairs. The only three in oxides (Ga₂O₃ and ZnO) were all about 0.4 eV too shallow (34 to 71% of their depth). HSE06's gaps of GaN and AlN are 8% too narrow, and the other hybrids' 5 to 16% too wide. Oxides' gaps may be further off.", "relaxation_energies": "Missed. 20 were too large by 0.17 eV on average (53% of the measured mean), as an offset and not a factor, and the other hybrids' were larger still. In GaN about 0.07 eV of that comes from how the measured ones are defined. Changes within a host were good to 28%, and those over 0.1 eV had the right sign in 96% of pairs. Ten phonon energies were 37% too low, largely as they leave out the ions beyond the cell.", "light": "Missed. All 16 energies were too low, by 0.45 eV on average (17%; DD-r²SCAN's missed by 12% and HISS's by 11%) and by up to 1.3 in ZnO, though changes over 0.2 eV within a host all had the right sign. Ten widths in GaN were within 11% on average, but their order was unreliable.", "cross_sections": "Missed badly. 30 of 44 got a value. The 16 that release under three times their relaxation energy were off by a median factor of 10, and by up to 10⁵. The other 14 were off by a median factor of about 6,000, and by up to 10¹⁰ or more, nearly all too low, as were all 7 at attractive centres.", "barriers": "Missed. The cross-sections' own had a value for only 11, which missed by 0.02 eV on average, or as much as their size. Of the 16 classical barriers on the curves, 8 were under 0.1 eV, and the rest were 0.12 to 2.3 eV. So a high barrier or a small cross-section here doesn't show that the real capture is slow."}, "known_error": "A random sample, of 69 levels of 25 defects, was repeated in HSE06 in a cell about twice as large, at one k-point. In gaps over 2 eV the levels moved by 0.3% of the gap on average, the relaxation energies by 1.5% of their mean and the barriers by 5% of theirs. In narrower gaps those were 1.3%, 7% and 27%, the last mostly in a few cases. Cross-sections typically moved under twofold, but at worst by over 10⁵ (in Ge). By the later, fuller set of those repeats, about one in nine distances between the minima, and one in seven Huang–Rhys factors, moved by 10% or more. Searching 26 crossings in all coordinates changed their barriers by about 20% of their mean, and lowered 5 by over 0.1 eV. In a small cell, VASP's HSE06 repeated 172 sums of the two relaxation energies to 0.3% of their mean in the wider gaps, and to 0.5% in the narrower. In one more it ended in another electronic state, and was 55% higher. A barrier that rests on an extended curve is rough. Searching 61 defects again, with three times the random moves, found a lower state at 7 of their 183 stable charges (4%).", "definitions": "Q is the mass-weighted distance along the straight line from the higher charge's minimum (x = 0) to the lower's (x = 1). A charge's relaxation energy is its energy at the other's structure above its own minimum. Its phonon energy is from the cell's curvature along Q about that minimum, and its Huang–Rhys factor counts the phonons in its relaxation. A barrier on the curves is the least classical energy at which the two states meet, with the carrier at its band's edge. Tunnelling or a crossing off the line can make a real activation energy far lower, and a repulsive centre's field adds to it. Marcus's is (released − λ)²/4λ, for the mean relaxation energy λ, where the two are within twofold. A capture is inverted if it releases more than the final charge's relaxation energy. Light's energies are vertical ones, between the level and that band's edge. They're given where they lie in the gap and both charges keep the carrier on the defect, and don't show that it glows. A width is at half height, for a Gaussian. It takes one vibration along the line for all those in the cell, and so is narrower than they would give wherever soft and stiff ones both take part. A cross-section is for direct capture by many phonons alone, into one final structure, and is the coefficient over √(3kT/m), with the density-of-states mass. It leaves out capture through excited or hydrogen-like states, other vibrations, Auger capture and light, so a real one can be far larger. The carrier is taken to be in its band, though many oxides trap holes by themselves. A host's atom between the sites, with an empty site beside it, has sometimes just swung aside by about 1 Å, with its bonds whole. A small v is a vacancy.", "notes_with_values_in_HSE06_unless_they_name_another_method": ["In this host HSE06 traps a hole with no defect, about 0.35 eV from its band's edge. So a defect binds one only by as much as its level is deeper than that.", "Some of these results are doubtful; see the notes after them."], "band_gap_eV": {"HSE06": 5.62, "DD-r²SCAN": 6.33, "HISS": 6.49, "r²SCAN": 4.47}, "level_above_valence_band_eV": {"HSE06": 5.38, "DD-r²SCAN": 5.84, "HISS": 6.24, "r²SCAN": 4.51}, "distance_between_the_minima_u½Å": {"HSE06": 6.1, "DD-r²SCAN": 6.24, "HISS": 6.23, "r²SCAN": 5.88}, "longest_move_of_an_atom_Å": {"HSE06": 0.37, "DD-r²SCAN": 0.38, "HISS": 0.38, "r²SCAN": 0.36}, "part_of_each_relaxation_energy_from_ions_beyond_the_cell_eV": 0.29, "states": [{"charge": -2, "net_spin_μB": 1, "structure_in_HSE06": "One Mg lies on a 7-fold site of Hf, with 7 O at 2.08 to 2.53 Å. One Ta lies on a 7-fold site of Hf, with 7 O at 2.03 to 2.30 Å. Those two atoms are 3.68 Å apart.", "relaxation_energy_eV": {"HSE06": 1.26, "DD-r²SCAN": 1.32, "HISS": 1.5, "r²SCAN": 1.06}, "phonon_energy_meV": {"HSE06": 21, "DD-r²SCAN": 22, "HISS": 23, "r²SCAN": 20}, "Huang_Rhys_factor": {"HSE06": 49.0, "DD-r²SCAN": 52.0, "HISS": 57.0, "r²SCAN": 42.0}}, {"charge": -3, "net_spin_μB": 0, "structure_in_HSE06": "One Mg lies on a 7-fold site of Hf, with 7 O at 2.09 to 2.58 Å. One Ta lies 0.44 Å from a 7-fold site of Hf, with 6 O at 1.98 to 2.29 Å. Those two atoms are 3.45 Å apart.", "relaxation_is_a_rough_one_from_an_extended_curve_in": "r²SCAN", "relaxation_energy_eV": {"HSE06": 1.11, "DD-r²SCAN": 1.22, "HISS": 1.23, "r²SCAN": 0.86}, "phonon_energy_meV": {"HSE06": 22, "DD-r²SCAN": 22, "HISS": 23, "r²SCAN": 20}, "Huang_Rhys_factor": {"HSE06": 41.0, "DD-r²SCAN": 45.0, "HISS": 44.0, "r²SCAN": 32.0}}], "electron_capture": {"reaction": "Mg_Hf–Ta_Hf(-2) + e⁻ → Mg_Hf–Ta_Hf(-3)", "centre": "repulsive", "energy_released_eV": {"HSE06": 0.24, "DD-r²SCAN": 0.49, "HISS": 0.25, "r²SCAN": -0.04}, "Marcus's_barrier_eV": {"HSE06": 0.19, "DD-r²SCAN": 0.12, "HISS": 0.23, "r²SCAN": 0.26}, "absorbed_light_that_frees_the_carrier_eV": {"HSE06": 1.5, "DD-r²SCAN": 1.82, "HISS": 1.75, "r²SCAN": 1.02}, "direct_multiphonon_cross_section_at_300_K_cm²": {"HSE06": 5.7e-23, "DD-r²SCAN": 1.2e-21, "HISS": 2.6e-24, "r²SCAN": 8.6e-24}, "its_range_among_the_hybrids_in_decades": 2.7, "in_HSE06": {"coupling_eV_per_u½Å": 0.01, "coupling_taken_at": "Mg_Hf–Ta_Hf(-3)", "Sommerfeld_factor_at_300_K": 0.0004, "coefficient_at_300_K_cm³_per_s": 4.9e-16, "cross_section_cm²": {"150 K": "under 1e-24", "450 K": 3.9e-21}, "its_activation_energy_near_300_K_eV": 0.31}}, "hole_capture": {"reaction": "Mg_Hf–Ta_Hf(-3) + h⁺ → Mg_Hf–Ta_Hf(-2)", "centre": "attractive", "energy_released_eV": {"HSE06": 5.38, "DD-r²SCAN": 5.84, "HISS": 6.24, "r²SCAN": 4.51}, "barrier_on_the_curves_eV": {"HSE06": "over 2.5", "DD-r²SCAN": "over 2.5", "HISS": "over 2.5", "r²SCAN": "over 2.5"}, "Marcus's_barrier_eV": {"HSE06": "over 2.5", "DD-r²SCAN": "over 2.5", "HISS": "over 2.5", "r²SCAN": "over 2.5"}, "emitted_light_eV": {"HSE06": 4.12, "DD-r²SCAN": 4.51, "HISS": 4.75, "r²SCAN": 3.45}, "its_width_at_0_K_eV": {"HSE06": 0.45, "DD-r²SCAN": 0.46, "HISS": 0.47, "r²SCAN": 0.44}, "doubts_on_the_cross_section": "In HSE06 the capture releases over three times its relaxation energy, where one vibration gives far too little, and other routes usually take over. An attractive centre often captures much faster through its hydrogen-like states.", "direct_multiphonon_cross_section_at_300_K_cm²": {"HSE06": "under 1e-24", "DD-r²SCAN": "under 1e-24", "HISS": "under 1e-24", "r²SCAN": "under 1e-24"}, "in_HSE06": {"coupling_eV_per_u½Å": 0.0095, "coupling_taken_at": "Mg_Hf–Ta_Hf(-3)", "Sommerfeld_factor_at_300_K": 27.0}}, "agreement_between_methods": {"the_level_lies": {"in the gap's upper half": "HSE06, DD-r²SCAN and HISS", "outside the gap": "r²SCAN"}, "the_lower_barrier_on_the_curves_is": {"the electron's": "HSE06, DD-r²SCAN, HISS and r²SCAN"}, "the_electron's_capture_is": {"not inverted": "HSE06, DD-r²SCAN, HISS and r²SCAN"}, "the_hole's_capture_is": {"inverted": "HSE06, DD-r²SCAN, HISS and r²SCAN"}, "range_of_λ_among_the_hybrids_as_percent_of_its_mean": 14}, "atoms_in_HSE06": {"orbital_that_takes_the_carrier": "By Löwdin's projections at x = 0.5 and one k-point, which can make like atoms differ, it has 48% on Ta1 (mostly d) and 17% on Zr2 (mostly d), and 4% on the half of the atoms that is furthest from the defect.", "bonds_and_near_distances_that_change_most_Å_from_-2_to_-3": ["O11–Ta1 2.298 → 2.924", "Zr5–O3 3.120 → 2.752", "O8–Ta1 2.159 → 2.287", "Zr3–O9 2.228 → 2.106", "O11–Zr4 2.249 → 2.137", "Hf1–O11 2.131 → 2.037"], "columns": "atom | place at x = 0, in Å from the defect's middle | move to x = 1, in Å | moments at x = 0 and 1, in μB | Bader charges likewise", "nearest_atoms": ["Mg1 | 1.30 -1.30 0.04 | 0.05 -0.03 -0.01 | 0.00 0.00 | 1.77 1.77", "Ta1 | -1.30 1.30 -0.04 | 0.33 -0.08 0.15 | 0.70 0.00 | 2.68 2.38", "O1 | -0.87 0.37 1.72 | -0.08 -0.02 0.18 | 0.01 0.00 | -1.35 -1.34", "O2 | -2.27 -0.33 -0.79 | 0.07 0.00 0.15 | 0.03 0.00 | -1.37 -1.37", "O3 | 0.30 0.31 -0.83 | -0.05 -0.20 -0.20 | 0.02 0.00 | -1.38 -1.38", "O4 | -0.33 2.67 -1.30 | 0.00 -0.07 0.05 | 0.02 0.00 | -1.38 -1.40", "O5 | 1.81 -0.35 1.86 | 0.02 -0.04 -0.02 | 0.00 0.00 | -1.39 -1.41", "O6 | -0.14 -2.35 1.19 | -0.01 0.00 0.00 | 0.00 0.00 | -1.41 -1.42", "O7 | 3.00 -0.31 -0.85 | 0.01 -0.01 0.00 | 0.00 0.00 | -1.40 -1.40", "O8 | -2.75 2.29 1.22 | 0.03 -0.01 -0.09 | 0.03 0.00 | -1.38 -1.38", "O9 | -0.12 2.71 1.22 | -0.08 0.15 0.04 | 0.02 0.00 | -1.39 -1.39", "O10 | 2.54 -2.75 1.24 | -0.01 -0.02 -0.02 | 0.00 0.00 | -1.40 -1.41", "O11 | -2.93 2.30 -1.31 | -0.17 0.17 -0.14 | 0.01 0.00 | -1.38 -1.35", "O12 | 2.37 -2.79 -1.35 | -0.01 0.01 -0.01 | 0.00 0.00 | -1.41 -1.42", "Zr1 | 0.93 1.25 -2.54 | 0.00 0.00 -0.07 | 0.02 0.00 | 2.72 2.72", "Zr2 | 0.95 1.31 2.48 | -0.05 -0.01 -0.09 | 0.01 0.00 | 2.71 2.46", "Zr3 | -1.70 3.67 2.46 | -0.04 0.01 -0.02 | 0.01 0.00 | 2.73 2.72", "Zr4 | -1.68 3.68 -2.58 | -0.04 -0.01 0.01 | 0.01 0.00 | 2.73 2.74", "Hf1 | -3.98 3.67 -0.06 | -0.03 0.00 -0.01 | 0.01 0.00 | 2.77 2.77", "Zr5 | -1.67 -1.36 -2.57 | 0.04 0.09 0.09 | 0.02 0.00 | 2.72 2.72"]}, "curves_in_HSE06": {"columns": "x | Q in u½Å | the cell's energy in eV above its own minimum, of Mg_Hf–Ta_Hf(-2) | of Mg_Hf–Ta_Hf(-3). Brackets mark a point that the curve leaves out, as one charge's electrons are changing their state there or before it, and a dash one that wasn't obtained.", "points": ["-0.84 | -5.13 | 2.661 | –", "-0.66 | -4.04 | 1.444 | –", "-0.47 | -2.85 | 0.624 | –", "-0.33 | -2.01 | 0.284 | (1.133)", "0.00 | 0.00 | 0.000 | (0.822)", "0.25 | 1.53 | 0.096 | 0.640", "0.50 | 3.05 | 0.275 | 0.377", "0.75 | 4.58 | 0.528 | 0.116", "1.00 | 6.10 | 0.970 | 0.000", "1.29 | 7.85 | 1.819 | 0.201", "1.49 | 9.08 | 2.671 | 0.621", "1.71 | 10.45 | 3.917 | 1.418", "1.94 | 11.84 | 5.511 | 2.617"]}, "host_crystal": {"primitive_cell_Å": ["0.0000 5.0511 0.0000", "-0.0077 0.0000 5.0781", "5.2654 0.0000 -0.0080"], "supercell_matrix": [[-2, 1, -1], [1, -2, -1], [-1, -2, 1]], "nearest_image_Å": 12.5, "means_over_directions_in_r²SCAN": {"optical_permittivity": 4.88, "static_permittivity": 23.6, "mean_longitudinal_optical_phonon_meV": 83}, "masses_of_one_band_and_valley_in_HSE06": {"electron": {"density_of_states": 1.8, "harmonic_mean": 1.8}, "hole": {"density_of_states": 2.5, "harmonic_mean": 1.7}}}, "notes_on_the_results": {"notes_with_values_in_HSE06_unless_they_name_another_method": ["This Mg_Hf–Ta_Hf(-2) lies 0.03 eV above the lowest that was found at that charge. The level between the two charges' lowest states is at 5.40 eV from the valence band's edge.", "Mg_Hf–Ta_Hf(-3) is never the lowest charge (a negative U), by at least 0.04 eV: -2 and -5 are equal at 5.37 eV from the valence band's edge.", "At the other charge's structure Mg_Hf–Ta_Hf(-3) has a lower electronic state than the one whose values are given: by 0.38 eV in HSE06 (net spin 2 μB), 0.53 eV in DD-r²SCAN (net spin 2 μB) and 0.52 eV in HISS (net spin 2 μB).", "In the search for starts this pair at -3 lay above its separated parts at every Fermi level, so there it isn't bound, and would last only while they can't move.", "In HSE06 and DD-r²SCAN the carrier changes its orbital on the defect between the minima. The curves keep to one orbital, so barriers beyond that change are less sure.", "In r²SCAN the level lies outside the gap, so one of the two charges would give up its carrier to a band."]}, "run_times": ["HSE06 relaxation and search for lower electronic states in our DFT code, 3 runs (144 atoms): 48 to 84 s each on one H100.", "HSE06 in our DFT code: both charges' relaxations, the points of both curves, and the searches for lower electronic states (144 atoms): 307 s on one H100.", "HSE06 relaxation of the perfect supercell, and band edges in the primitive cell, in our DFT code (144 atoms): 24 s on one H200.", "HSE06 electron–phonon couplings with the band edges in our DFT code (144 atoms): 80 s on one H100.", "DD-r²SCAN in our DFT code: both charges' relaxations, the points of both curves, and the searches for lower electronic states (144 atoms): 356 s on one H100.", "DD-r²SCAN relaxation of the perfect supercell, and band edges in the primitive cell, in our DFT code (144 atoms): 24 s on one H200.", "HISS in our DFT code: both charges' relaxations, the points of both curves, and the searches for lower electronic states (144 atoms): 435 s on one H100.", "HISS relaxation of the perfect supercell, and band edges in the primitive cell, in our DFT code (144 atoms): 34 s on one H200.", "r²SCAN in our DFT code: both charges' relaxations, the points of both curves, and the searches for lower electronic states (144 atoms): 1,245 s on 32 vCPUs (AMD EPYC 9755).", "r²SCAN relaxation of the perfect supercell, and band edges in the primitive cell, in our DFT code (144 atoms): 17 s on 32 vCPUs (AMD EPYC)."]}